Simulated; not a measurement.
{"formula": "InGaSb2", "space_group": "I-42d", "property": "vacancy", "of": {"defect": "Ga vacancy", "charge": 0}, "method": {"name": "r²SCAN+rVV10 supercell, relaxed in a fixed cell", "program": "dft", "known_error": "In 25 pure metals the vacancy's energy was 0.3 eV from the measured one on average and up to 1.1 eV off, and five vacancies other than O's in compounds with a gap were 0.2 to 1.1 eV too low; no alloy or metallic compound was checked, and of magnetic compounds only two oxides, whose O vacancies were 0.3 and 0.9 eV too high."}, "notes": ["It is in a supercell of 64 atoms that repeats every 12.6 Å.", "In the compound the chemical potential of Ga is at most its element's, and wherever it is lower, the vacancy costs less by as much.", "The search can miss a lower form, in which a neighbouring anion moves into the empty site. Our studies of charges, which also began from that form, put 8 of 47 such vacancies 0.3 to 1.2 eV lower when neutral.", "This functional tends to spread holes that may really be localised, with a distortion and a deep level, and no starting structure was made to localise a single one.", "Only the neutral defect was calculated, though in a crystal with a gap a charged one may cost less.", "The values leave out spin–orbit coupling.", "The remaining notes are on the crystal's structure and ground state.", "The ground state's two gaps alone don't show whether spin–orbit coupling has inverted the bands.", "With spin–orbit coupling a gap in r²SCAN+rVV10 is usually too narrow, unless the bands are inverted, so it needn't be nearer the real one than the gap without."], "caution": "Some of these results are doubtful; see the notes after them.", "values": {"formation_energy_with_its_atom_put_in_its_element_eV": 2.12, "the_same_with_no_atom_moved_eV": 2.87, "element_as": "α-Ga (space group Cmce)", "change_of_net_moment_muB": null}, "structure": {"cell": {"a": 6.322, "c": 12.56}, "sites": [["In", "4a", 0, 0, 0], ["Ga", "4b", 0, 0, 0.5], ["Sb", "8d", 0.2729, 0.25, 0.125]], "relaxed_in": "r²SCAN+rVV10", "starting_structure": "a calculated one from the Alexandria database"}, "ground_state": {"method": "r²SCAN+rVV10", "program": "dft", "energy_above_hull_meV_per_atom": 5, "magnetic_order": "none"}, "notes_on_the_results": {"notes": ["The energy with no atom moved is rough, since it adds the gain by relaxing as found on the relaxation's coarser k-points.", "Relaxing moves the nearest atoms: 4 Sb by 0.36 Å inwards.", "It has no moment in this cell, where both spins share an odd number of electrons equally, though a lone vacancy would have at least one unpaired. The crystal's gap in r²SCAN+rVV10 is 0.28 eV, and the vacancy leaves 3.0 holes in the valence band or near it. Electrons or holes crowd the band of so small a cell, and an estimate of that, 0.26 eV, has been taken off the energy. Even so, the vacancy's energy can lie 0.5 eV from a lone one's.", "The final run's finer k-points raised the vacancy's energy by 0.09 eV, which is included. A learned potential (PET-OMat) gave DFT its first guess, and found no other low minimum by pushing the atoms around this vacancy. From the undistorted crystal, DFT reached the same energy. Two further starting structures for DFT had a new bond between two of the vacancy's anions. Those gave no clearly lower form.", "The remaining notes are on the crystal's structure and ground state.", "In r²SCAN+rVV10, a gap as narrow as this crystal's is often half the real one, or less."]}, "run_times": {"this_property": ["The learned potential PET-OMat, relaxations of a supercell with a vacancy (63 atoms, 1 defect position): 27 s on 16 vCPUs (Intel Xeon).", "r²SCAN+rVV10 relaxation in a fixed cell, 5 runs (9 k-points): from 45 s (64 atoms, 4 steps) to 2.1 min (63 atoms, 7 steps) on 16 vCPUs (AMD EPYC), summing to 6.5 min.", "r²SCAN+rVV10 single point, 10 runs (63 atoms): from 29 s (9 k-points) to 2.0 min (9 k-points, spin-polarised) on 16 vCPUs (AMD EPYC), summing to 13 min.", "r²SCAN+rVV10 single point, 2 runs (8 atoms): 11 s (72 k-points) and 18 s (6×6×6 k-mesh) on 4 vCPUs (AMD EPYC).", "Together these used 5.3 vCPU-hours.", "Its runs, timed or not, include those on the perfect crystal, but not any shared ones behind its element's energy."]}}